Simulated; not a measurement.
{"formula": "Zr2Cu5Zn12", "space_group": "R-3m", "property": "orbital make-up of the electronic states", "method": {"name": "r²SCAN, with Löwdin's projections of the states", "program": "our DFT code", "known_error": "In our tests on 61 crystals, our DFT code and VASP agreed within 0.05 eV on a centre and 1 point on a share nine times in ten, but another choice of orbitals often changes a share by 10 to 60% of itself, and typically moves a centre by 0.1 eV, or by 0.3 for an early metal's d and 0.7 for a metal's p."}, "notes": ["Our DFT code projects the states on free atoms' orbitals, made orthogonal by Löwdin's method, and our own script averages over energy, so counts and shares are approximate.", "A shell's centre is the mean energy of the middle 80% of its filled states, over all its element's atoms, and its marks are the means around their 10% and 90% points. Its count includes its share of the bonds, so a formally empty shell has one too.", "In our tests against measurement (in arXiv:1505.05245 and arXiv:2007.11150), r²SCAN put the d states of Zn and Cd 1.6 to 3.2 eV too high.", "Energies are from the Fermi level, and states are counted down to −12 eV, or −17 for Zr 4d and Zn 3d. A shell may have gaps between its marks, so its centre is a mean and needn't be a level. Weight in a distant band can pull a mark far out, and the centre too.", "Densities of states are of both spins, and are converged to about 5%, except beside narrow peaks and in dips. Those at the Fermi level are averaged over about 0.1 eV, so beside a steep edge they take in its tail."], "caution": "Some of these results are doubtful; see the notes after them.", "structure": {"cell": {"a": 8.561, "c": 12.624}, "sites": [["Zr", "6c", 0, 0, 0.3321], ["Cu", "6c", 0, 0, 0.1018], ["Cu", "9d", 0.5, 0, 0.5], ["Zn", "18f", 0.2943, 0, 0], ["Zn", "18h", 0.1662, 0.8338, 0.4839]], "relaxed_in": "r²SCAN", "starting_structure": "a calculated one from the Alexandria database"}, "values": {"filled_shells": {"Zr 4d": {"electrons_per_atom": 3.7, "centre_eV": -1.78, "lower_mark_eV": -5.8, "upper_mark_eV": -0.2}, "Cu 3d": {"electrons_per_atom": 9.8, "centre_eV": -3.29, "lower_mark_eV": -4.4, "upper_mark_eV": -2.2}, "Zn 3d": {"electrons_per_atom": 10.0, "centre_eV": -7.67, "lower_mark_eV": -8.3, "upper_mark_eV": -7.0}}, "states_at_the_fermi_level_per_eV_per_atom": 0.36, "mean_states_per_eV_per_atom_in_ranges_from_the_fermi_level": {"−1.5 to 0 eV": 0.42, "−0.3 to 0 eV": 0.38, "0 to 0.3 eV": 0.33, "0 to 1.5 eV": 0.29}, "shares_at_the_fermi_level_percent": {"Zr 4d": 42, "Cu 3d": 7, "Zn 3d": 2, "the rest": 49}, "states_at_the_fermi_level_per_eV_per_atom_of_its_element": {"Zr 4d": 1.45, "Cu 3d": 0.092, "Zn 3d": 0.01}}, "ground_state": {"method": "r²SCAN", "program": "our DFT code", "energy_above_hull_meV_per_atom": 13, "magnetic_order": "none"}, "notes_on_the_results": {"notes": ["Within 1.5 eV of the Fermi level the density of states, per eV and atom and averaged over about 0.1 eV, is highest (0.52) at −0.75 eV. Within 1.5 eV of the Fermi level it is lowest (0.25) at +1.00 eV.", "The rest of the states lies in shells that aren't named, such as most elements' outer s, or in no orbital, as between the atoms. At the Fermi level it is so large that the named shells are a poor description. Most metals' empty p shells aren't projected on, so their neighbours' counts and shares take in part of that weight."]}, "run_times": {"this_property": ["Our DFT code, r²SCAN single point with density of states (19 atoms, 6×6×6 k-mesh, 11×11×11 k-mesh for the density of states): 45 s on 16 vCPUs (AMD EPYC)."]}}